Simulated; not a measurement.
{"formula": "BeP2O6", "space_group": "P2_1/c", "property": "lattice thermal conductivity", "of": {"temperature_K": 300}, "method": {"name": "the phonons' Boltzmann equation with three-phonon, four-phonon and isotope scattering, and wave-like tunnelling between branches, on forces from r²SCAN", "program": "The DFT code, phono3py 4.13 and FourPhonon 1.3, with our own scripts for the force constants", "known_error": "In our test of r²SCAN near 300 K on 44 crystals that are bonded in three dimensions, it lay typically 13% above single crystals' measured values and 50% above polycrystals', and one in ten was off by a factor of 2."}, "notes": ["The conductivity is a mean over directions, for the perfect lattice as it is at 0 K, whether or not that survives to this temperature.", "The force constants were fitted to the forces in 70 randomly displaced supercells, with Born charges found by perturbation theory with r²SCAN.", "The strongest bonds set the cubic forces' share, which says little of a loosely held atom.", "The carriers' medians are weighted by the heat that each mode carries, and that of the free path needn't be the product of the other two. These medians follow whichever modes still carry the heat, so more scattering can raise them.", "Branches are counted from the lowest at each wavevector.", "The phonons' mesh has 135 wavevectors, and a listed mode's share of the heat is that of all its equivalent wavevectors together. The modes nearest Γ also stand for the longer waves that the mesh misses, so their shares, and those of the lowest frequencies, depend on the mesh. The four-phonon rates are sampled at random, so the lifetime and share of a mode that is scattered mostly that way can be far off.", "Tunnelling between branches is in the conductivity, and is left out of the shares of the heat and of the medians.", "An element's sites are numbered in the order in which the structure lists them.", "Wavevectors q are in the reciprocal axes of the conventional cell.", "The remaining notes are on the crystal's structure and ground state.", "The gap in r²SCAN is typically 20 to 30% too narrow, by our tests."], "structure": {"cell": {"a": 4.858, "b": 12.877, "c": 7.263, "beta": 113.15}, "sites": [["Be", "4e", 0.1371, 0.0668, 0.2629], ["P", "4e", 0.467, 0.65, 0.4198], ["P", "4e", 0.4798, 0.6314, 0.8301], ["O", "4e", 0.2238, 0.5717, 0.3399], ["O", "4e", 0.2396, 0.5522, 0.7671], ["O", "4e", 0.2447, 0.1139, 0.4871], ["O", "4e", 0.2687, 0.1381, 0.1325], ["O", "4e", 0.3229, 0.7377, 0.8508], ["O", "4e", 0.4095, 0.1564, 0.8435]], "relaxed_in": "r²SCAN", "starting_structure": "a measured one from the Crystallography Open Database"}, "values": {"conductivity_W_per_m_K": 4.0, "conductivity_by_axis_W_per_m_K": {"a": 3.3, "b": 3.5, "c": 4.9}, "principal_conductivities_W_per_m_K": [3.3, 3.5, 5.2], "isotopically_pure_conductivity_W_per_m_K": 4.0, "conductivity_in_100_nm_grains_W_per_m_K": 3.3, "conductivity_by_axis_within_one_100_nm_grain_W_per_m_K": {"a": 2.6, "b": 2.9, "c": 4.3}, "frequency_below_which_heat_is_carried_in_100_nm_grains_cm-1": {"50%": 126, "90%": 444}, "percent_of_heat_by_the_lowest_three_branches_in_100_nm_grains": 34, "lattice_thermal_diffusivity_mm2_per_s": 1.9, "isochoric_heat_capacity_MJ_per_m3_K": 2.06, "heat_carriers": {"median_free_path_nm": 7.2, "median_speed_km_per_s": 3.0, "median_lifetime_ps": 3.0, "percent_of_heat_capacity_that_carries_half_the_heat": 2.5}, "frequency_below_which_heat_is_carried_cm-1": {"50%": 86, "90%": 400}, "percent_of_heat_by_frequency_cm-1": {"0 to 100": 53, "100 to 200": 22, "200 to 300": 9, "300 to 400": 6, "400 to 500": 4, "500 to 600": 2, "over 600": 4}, "percent_of_heat_by_branch": {"1": 23, "2": 16, "3": 7, "4": 3, "5": 4, "6": 2, "7 to 108": 46}, "modes_that_carry_the_most_heat": [{"branch": 2, "at": "q = (1/9, 0, 0)", "equivalent_wavevectors": 2, "frequency_cm-1": 28, "speed_km_per_s": 3.3, "lifetime_ps": 48, "percent_of_heat": 3.6}, {"branch": 1, "at": "q = (1/9, 0, 0)", "equivalent_wavevectors": 2, "frequency_cm-1": 27, "speed_km_per_s": 3.6, "lifetime_ps": 39, "percent_of_heat": 3.5}, {"branch": 2, "at": "q = (1/9, 1/3, 0)", "equivalent_wavevectors": 4, "frequency_cm-1": 49, "speed_km_per_s": 4.2, "lifetime_ps": 14, "percent_of_heat": 3.2}, {"branch": 1, "at": "q = (0, 1/3, 1/5)", "equivalent_wavevectors": 4, "frequency_cm-1": 44, "speed_km_per_s": 3.6, "lifetime_ps": 16, "percent_of_heat": 2.8}, {"branch": 1, "at": "q = (0, 1/3, 0)", "equivalent_wavevectors": 2, "frequency_cm-1": 26, "speed_km_per_s": 3.2, "lifetime_ps": 32, "percent_of_heat": 2.8}, {"branch": 1, "at": "q = (0, 0, 1/5)", "equivalent_wavevectors": 2, "frequency_cm-1": 33, "speed_km_per_s": 3.7, "lifetime_ps": 24, "percent_of_heat": 2.7}, {"branch": 2, "at": "q = (0, 1/3, 0)", "equivalent_wavevectors": 2, "frequency_cm-1": 31, "speed_km_per_s": 3.4, "lifetime_ps": 27, "percent_of_heat": 2.7}, {"branch": 1, "at": "q = (1/9, 1/3, −1/5)", "equivalent_wavevectors": 4, "frequency_cm-1": 44, "speed_km_per_s": 3.4, "lifetime_ps": 16, "percent_of_heat": 2.5}], "heat_capacity_weighted_anharmonic_linewidth_percent_of_frequency": 2.0, "cubic_forces_at_classical_thermal_displacements_percent_of_harmonic": 13, "four_phonon_percent_of_heat_carrying_phonons_scattering": 22, "tunnelling_percent_of_conductivity": 15}, "ground_state": {"method": "r²SCAN", "program": "dft", "energy_above_hull_meV_per_atom": 0, "magnetic_order": "none"}, "notes_on_the_results": {"notes": ["The direction of the lowest principal value lies 1° from a.", "The conductivity would be 36% higher without four-phonon scattering, and unchanged in the relaxation-time approximation.", "Our own correction for the longest sound waves, which phono3py's mesh samples poorly, gives 12% of the conductivity.", "The grains' walls are taken to scatter every phonon. The conductivity in grains includes 0.59 W/(m K) of tunnelling, which was calculated again with the walls' scattering added to the modes' widths. The values by axis within one grain include tunnelling.", "Tunnelling isn't calculated again for the mean values without four-phonon scattering and with one isotope of each element, but is held at 0.59 W/(m K).", "By the fitted force constants, the lowest optical mode at Γ is 56 cm⁻¹, with 69% of its kinetic energy on O (19% on O3 and 17% on O2) and 30% on P (16% on P2 and 14% on P1); and the lowest mode of the waves that double the cell, at q = (0, 1/2, 0), is 40 cm⁻¹, with 61% of its kinetic energy on O (12% on O1 and 12% on O3) and 35% on P (17% on P1 and 17% on P2). A mode can be low because its atoms are heavy, so these shares needn't show which atom is held most loosely.", "A separate calculation of its harmonic spectrum, by frozen waves, found no imaginary mode at its own wavevectors."]}, "run_times": {"this_property": ["Drawing of randomly displaced supercells: 5 s on 4 vCPUs (AMD EPYC).", "r²SCAN single point, 74 runs: from 5 s (108 atoms, 2 k-points) to 30 s (180 atoms, 6 k-points) on 16 vCPUs, summing to 16 min.", "r²SCAN DFPT permittivity and Born charges with their ground state (36 atoms, 24 k-points, further k-points of its own for the field's response): 39 s on 16 vCPUs (Intel Xeon).", "phono3py and FourPhonon, phonon Boltzmann transport with three-phonon scattering and randomly sampled four-phonon processes, after a fit of force constants to given forces (36 atoms, 135 three-phonon q-points): 11 min on 16 vCPUs (Intel Xeon).", "Together these used 7.4 vCPU-hours."]}}